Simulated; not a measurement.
{"formula": "BaSr7", "space_group": "Fm-3m", "property": "Bader charges", "method": {"name": "r²SCAN, with Bader's analysis of the density", "program": "our DFT code", "known_error": "In our tests on over 100 crystals, our DFT code's and VASP's mean charges of an element differed by 0.01 e in the median, and by about 0.3 e at most, in perchlorates, where our DFT code's match a calculation with all the electrons."}, "notes": ["Sites are numbered by element in the order of the structure's list, and are given only where an element's atoms differ by 0.05 e or more.", "A Bader charge is not an oxidation state: in a salt it's usually smaller, and in an alloy it also counts how the atoms share the space.", "Our own script averages the atoms' charges, and gives any maximum of the density on a bond between two like atoms of a non-metal or metalloid to those atoms."], "caution": "Some of these results are doubtful; see the notes after them.", "values": {"mean_charges_e": null}, "structure": {"cell": {"a": 12.33}, "sites": [["Ba", "4a", 0, 0, 0], ["Sr", "4b", 0.5, 0.5, 0.5], ["Sr", "24d", 0, 0.25, 0.25]], "relaxed_in": "r²SCAN", "starting_structure": "a calculated one from the Alexandria database"}, "ground_state": {"method": "r²SCAN", "program": "our DFT code", "energy_above_hull_meV_per_atom": 0, "magnetic_order": "antiferromagnetic"}, "notes_on_the_results": {"notes": ["A run for this analysis departs from the ground state's: a moment differs by 0.40 μB. So one of the two isn't converged, or they are in different states. For that reason its figures, which follow, don't count as the crystal's values.", "Bader charges, in e, as each element's mean: Ba +0.42 and Sr −0.06.", "Where an element's atoms differ, their charges by site are: Sr1 +0.28 and Sr2 −0.12.", "The atoms' regions have mean volumes, in Å³, of: Ba 52.0 and Sr 59.5.", "The remaining notes are on the crystal's structure and ground state.", "DFT often gives a metal weak moments that the real one lacks, so this one's may not be real.", "In its magnetic order, a distortion strains the crystal by up to 0.8%, which is averaged out in the structure that is given."]}, "run_times": {"this_property": ["Our DFT code, r²SCAN single point with Bader charges, 2 runs (16 atoms, 108 k-points, spin-polarised): 2.2 to 3.0 min each on 16 vCPUs (AMD EPYC)."]}}